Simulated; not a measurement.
{"formula": "AlF3", "space_group": "P4/mbm", "property": "Raman spectrum", "method": {"name": "harmonic modes at Γ, from force constants, Born charges and Raman tensors by perturbation theory in r²SCAN, with Placzek's formula for a powder's areas at 532 nm and 300 K, off resonance", "program": "The DFT code, with our own scripts for the modes, their symmetries and their areas", "known_error": "In our tests on 40 insulators, half of 110 measured Raman lines were met within 1.4%, and nine in ten within 7%; the line of largest area was the one that is measured strongest in 8 of 10 crystals (whose spectra we took from memory), and no efficiency was set against a measured one."}, "notes": ["Strongest means of largest area. Widths aren't calculated, and a narrow line may stand taller.", "Only a few kinds of bond are examined in naming a mode's motion, so it may also stretch others.", "The remaining notes are on the crystal's structure and ground state.", "The gap of a halide in r²SCAN is typically 25 to 35% too narrow, by our tests."], "caution": "Some of these results are doubtful; see the notes after them.", "values": {"lines_allowed_by_symmetry": 36, "strongest_line_cm-1": 396, "strongest_line_percent_of_area": 66, "strongest_line_efficiency_1e-9_per_cm_per_sr": 2.0, "total_efficiency_1e-9_per_cm_per_sr": 3.0, "lines": [{"frequency_cm-1": 115, "symmetry": "Eg", "area_percent_of_strongest": 2, "kinetic_energy_and_motion": "F 66%, Al 34%"}, {"frequency_cm-1": 121, "symmetry": "B1g", "area_percent_of_strongest": 1, "kinetic_energy_and_motion": "F 85%, Al 15%"}, {"frequency_cm-1": 134, "symmetry": "A1g", "area_percent_of_strongest": 10, "kinetic_energy_and_motion": "F 77%, Al 23%"}, {"frequency_cm-1": 149, "symmetry": "B2g", "area_percent_of_strongest": "<1", "kinetic_energy_and_motion": "F 100%"}, {"frequency_cm-1": 155, "symmetry": "Eg", "area_percent_of_strongest": "<1", "kinetic_energy_and_motion": "F 66%, Al 34%"}, {"frequency_cm-1": 161, "symmetry": "B1g", "area_percent_of_strongest": "<1", "kinetic_energy_and_motion": "F 89%"}, {"frequency_cm-1": 194, "symmetry": "B1g", "area_percent_of_strongest": "<1", "kinetic_energy_and_motion": "F 90%"}, {"frequency_cm-1": 200, "symmetry": "B2g", "area_percent_of_strongest": "<1", "kinetic_energy_and_motion": "F 86%"}, {"frequency_cm-1": 230, "symmetry": "B2g", "area_percent_of_strongest": "<1", "kinetic_energy_and_motion": "F 84%, Al 16%"}, {"frequency_cm-1": 235, "symmetry": "A1g", "area_percent_of_strongest": 13, "kinetic_energy_and_motion": "F 97%"}, {"frequency_cm-1": 247, "symmetry": "Eg", "area_percent_of_strongest": "<1", "kinetic_energy_and_motion": "F 99%"}, {"frequency_cm-1": 252, "symmetry": "B1g", "area_percent_of_strongest": "<1", "kinetic_energy_and_motion": "F 100%"}, {"frequency_cm-1": 254, "symmetry": "Eg", "area_percent_of_strongest": "<1", "kinetic_energy_and_motion": "F 99%"}, {"frequency_cm-1": 257, "symmetry": "A1g", "area_percent_of_strongest": "<1", "kinetic_energy_and_motion": "F 98%"}, {"frequency_cm-1": 260, "symmetry": "Eg", "area_percent_of_strongest": 1, "kinetic_energy_and_motion": "F 100%"}, {"frequency_cm-1": 265, "symmetry": "B2g", "area_percent_of_strongest": "<1", "kinetic_energy_and_motion": "F 100%"}, {"frequency_cm-1": 305, "symmetry": "Eg", "area_percent_of_strongest": "<1", "kinetic_energy_and_motion": "F 60%, Al 40%"}, {"frequency_cm-1": 306, "symmetry": "A1g", "area_percent_of_strongest": 8, "kinetic_energy_and_motion": "F 94%"}, {"frequency_cm-1": 318, "symmetry": "B1g", "area_percent_of_strongest": "<1", "kinetic_energy_and_motion": "F 51%, Al 49%"}, {"frequency_cm-1": 325, "symmetry": "Eg", "area_percent_of_strongest": "<1", "kinetic_energy_and_motion": "F 59%, Al 41%"}, {"frequency_cm-1": 384, "symmetry": "B2g", "area_percent_of_strongest": "<1", "kinetic_energy_and_motion": "F 90%"}, {"frequency_cm-1": 396, "symmetry": "A1g", "area_percent_of_strongest": 100, "kinetic_energy_and_motion": "F 97%"}, {"frequency_cm-1": 423, "symmetry": "B2g", "area_percent_of_strongest": "<1", "kinetic_energy_and_motion": "F 62%, Al 38%"}, {"frequency_cm-1": 424, "symmetry": "A1g", "area_percent_of_strongest": 7, "kinetic_energy_and_motion": "F 55%, Al 45%"}, {"frequency_cm-1": 486, "symmetry": "B1g", "area_percent_of_strongest": "<1", "kinetic_energy_and_motion": "F 55%, Al 45%"}, {"frequency_cm-1": 552, "symmetry": "A1g", "area_percent_of_strongest": "<1", "kinetic_energy_and_motion": "F 64%, Al 36%; stretches Al–F"}, {"frequency_cm-1": 556, "symmetry": "B1g", "area_percent_of_strongest": "<1", "kinetic_energy_and_motion": "F 67%, Al 33%; stretches Al–F"}, {"frequency_cm-1": 580, "symmetry": "B2g", "area_percent_of_strongest": "<1", "kinetic_energy_and_motion": "Al 59%, F 41%; stretches Al–F"}, {"frequency_cm-1": 581, "symmetry": "A1g", "area_percent_of_strongest": "<1", "kinetic_energy_and_motion": "Al 51%, F 49%; stretches Al–F"}, {"frequency_cm-1": 603, "symmetry": "B1g", "area_percent_of_strongest": 1, "kinetic_energy_and_motion": "F 77%, Al 23%; stretches Al–F"}, {"frequency_cm-1": 657, "symmetry": "Eg", "area_percent_of_strongest": "<1", "kinetic_energy_and_motion": "F 75%, Al 25%; stretches Al–F"}, {"frequency_cm-1": 659, "symmetry": "Eg", "area_percent_of_strongest": "<1", "kinetic_energy_and_motion": "F 76%, Al 24%; stretches Al–F"}, {"frequency_cm-1": 692, "symmetry": "B1g", "area_percent_of_strongest": "<1", "kinetic_energy_and_motion": "F 86%; stretches Al–F"}, {"frequency_cm-1": 714, "symmetry": "B2g", "area_percent_of_strongest": 2, "kinetic_energy_and_motion": "F 80%, Al 20%; stretches Al–F"}, {"frequency_cm-1": 743, "symmetry": "A1g", "area_percent_of_strongest": "<1", "kinetic_energy_and_motion": "F 68%, Al 32%; stretches Al–F"}, {"frequency_cm-1": 766, "symmetry": "B2g", "area_percent_of_strongest": "<1", "kinetic_energy_and_motion": "F 58%, Al 42%; stretches Al–F"}], "optical_modes_by_where_symmetry_allows_them": {"Raman": "9A1g + 9B1g + 9B2g + 9Eg", "infrared": "6A2u + 21Eu", "neither Raman nor infrared": "4A1u + 9A2g + 7B1u + 4B2u"}, "mean_electronic_permittivity": 1.83}, "structure": {"cell": {"a": 11.488, "c": 3.597}, "sites": [["Al", "2c", 0, 0.5, 0.5], ["Al", "8j", 0.0759, 0.208, 0.5], ["F", "2d", 0, 0.5, 0], ["F", "4h", 0.2845, 0.7845, 0.5], ["F", "8i", 0.0773, 0.2085, 0], ["F", "8j", 0.0002, 0.3446, 0.5], ["F", "8j", 0.0671, 0.8588, 0.5]], "relaxed_in": "r²SCAN", "starting_structure": "a calculated one from the Materials Project"}, "ground_state": {"method": "r²SCAN", "program": "dft", "energy_above_hull_meV_per_atom": 15, "magnetic_order": "none"}, "notes_on_the_results": {"notes": ["In the vibration at 396 cm⁻¹, with the largest move of an atom taken as 0.1 Å, the first-order changes of length include 0.00 to +0.04 Å for Al–F (1.78 to 1.83 Å long, and changing most at 1.83).", "For the three strongest lines, the sites with at least 15% of the kinetic energy are: F4 (51%) and F2 (35%) in the A1g line at 396 cm⁻¹; F3 (82%) in the A1g line at 235 cm⁻¹; F3 (31%), F2 (24%) and Al2 (23%) in the A1g line at 134 cm⁻¹. An element's sites are numbered in the structure's order.", "Its harmonic spectrum, by frozen waves, has a mode of 58i cm⁻¹ at Z, so the crystal may distort at 0 K, and all of this is for the undistorted structure.", "The remaining notes are on the crystal's structure and ground state.", "The crystal lies 15 meV per atom above another structure of this formula, a measured one (COD 1000467) in space group R-3c."]}, "run_times": {"this_property": ["r²SCAN DFPT Γ-point phonons, permittivity and Born charges with their ground state (40 atoms, 20 k-points, further k-points of its own for the field's response): 45 s on 16 vCPUs (AMD EPYC).", "r²SCAN DFPT Raman tensors and χ⁽²⁾ with their ground state (40 atoms, 6 k-points, 24-point k-mesh for the density and further k-points of its own for the field's response): 41 s on 16 vCPUs (AMD EPYC).", "Together these used 23 vCPU-minutes."]}}